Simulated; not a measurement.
{"formula": "K2NaTcO4", "space_group": "I-4", "property": "effective masses", "method": {"name": "r²SCAN without spin–orbit coupling or phonons, as the bare bands' conductivity masses, averaged over each edge's carriers at 300 K", "program": "The DFT code and BoltzTraP2 26.3.1"}, "notes": ["A carrier's mass is the harmonic mean over directions.", "The distance to the next band is the least at one k-point, among the states within 0.1 eV of the edge.", "Coordinates of k are in the reciprocal axes of the conventional cell."], "caution": "Some of these results are doubtful; see the notes after them.", "values": {"electron_mass_mₑ": 2.1, "electron_masses_by_direction_mₑ": {"in the ab plane": 1.7, "along c": 4.1}, "electron_density_of_states_mass_mₑ": 2.1, "effective_density_of_conduction_states_at_300_K_per_cm3": 7.8e+19, "conduction_bottom_at": "zone-boundary point k = (0, 0, 1)", "distance_to_the_next_conduction_band_eV": 0.9, "hole_mass_mₑ": 9.3, "hole_masses_by_direction_mₑ": {"in the ab plane": 13, "along c": 6.1}, "hole_density_of_states_mass_mₑ": 10, "effective_density_of_valence_states_at_300_K_per_cm3": 8.3e+20, "valence_top_at": "Γ", "distance_to_the_next_valence_band_eV": 2.67}, "structure": {"cell": {"a": 6.046, "c": 7.365}, "sites": [["K", "2a", 0, 0, 0], ["K", "2c", 0, 0.5, 0.25], ["Na", "2b", 0, 0, 0.5], ["Tc", "2d", 0, 0.5, 0.75], ["O", "8g", 0.1666, 0.2736, 0.6651]], "relaxed_in": "r²SCAN", "starting_structure": "a calculated one from the Alexandria database"}, "ground_state": {"method": "r²SCAN", "program": "dft", "energy_above_hull_meV_per_atom": 42, "magnetic_order": "none"}, "notes_on_the_results": {"notes": ["The gap of these bands, 0.75 eV, is well under HSE06's with spin–orbit coupling, 1.95, so their edges may be other states than the real ones, or have other shapes.", "The remaining notes are on the crystal's structure and ground state.", "At its size, the gap in r²SCAN is typically 20 to 40% too narrow, by our tests, and can be under half the real one."], "on_the_method": {"known_error": "We have no test on bands as narrow as its holes', whose masses depend strongly on the functional, and whose real carriers often hop as small polarons."}}, "run_times": {"this_property": ["r²SCAN single point with band energies, 2 runs (8 atoms, 192 k-points): 16 s (bands at 60 k-points) and 16 s (bands at 32 k-points) on 4 vCPUs (Intel Xeon).", "r²SCAN single point with band energies, 3 runs (8 atoms, 192 k-points): from 16 s (bands at 296 k-points) to 31 s (bands at 320 k-points) on 16 vCPUs (Intel Xeon), summing to 66 s.", "BoltzTraP2, band interpolation and Boltzmann transport (8 atoms, 2 bands, 348 irreducible k-points): 5 s on 4 vCPUs (AMD EPYC).", "Together these used 20 vCPU-minutes."]}}